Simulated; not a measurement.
{"formula": "Be2(BO3)(OH)", "space_group": "Pbca", "property": "relaxed structure and ground state", "method": {"name": "r²SCANh", "program": "dft", "in_general": "The crystal is relaxed with density functional theory in a plane-wave PAW code, using r²SCANh, a hybrid of r²SCAN with a tenth of exact exchange, with spin. DFT starts from a learned potential's guess (PET-MAD or PET-OMat) where that lies near the starting structure, and from the starting structure too where the guess goes far. A few collinear magnetic orders are tried wherever a moment survives, and the relaxation keeps the starting symmetry unless such an order lowers it. All this is at 0 K, for perfectly ordered crystals, without zero-point energy, spin–orbit coupling, a Hubbard U or long-range dispersion forces. Here r²SCAN relaxes each crystal first and searches its magnetic orders. r²SCANh then relaxes it again on a coarser k-mesh, and its energy is corrected to the usual mesh by the change that r²SCAN shows between the two. That leaves an error of about 2 meV per atom in an insulator, and up to 20 in a metal. Where both functionals give a crystal no moments and a gap of over 0.15 eV, and r²SCAN shows that the coarser mesh displaces its structure, that is corrected in the same way."}, "values": {"volume_Å3_per_atom": 8.15, "density_g_per_cm3": 2.39, "formation_energy_eV_per_atom": -2.556, "band_gap_eV": 7.47, "least_direct_gap_eV": 7.47, "magnetic_order": "none"}, "structure": {"cell": {"a": 4.417, "b": 9.742, "c": 12.126}, "sites": [["Be", "8c", 0.2227, 0.2368, 0.068], ["Be", "8c", 0.24, 0.0019, 0.189], ["H", "8c", 0.0401, 0.1857, 0.7235], ["B", "8c", 0.2267, 0.106, 0.3932], ["O", "8c", 0.0824, 0.6005, 0.1028], ["O", "8c", 0.1173, 0.687, 0.4657], ["O", "8c", 0.1187, 0.5372, 0.3124], ["O", "8c", 0.2047, 0.1613, 0.6743]], "relaxed_in": "r²SCANh", "starting_structure": "a calculated one from the Materials Project", "before_relaxation": {"space_group": "Pbca", "cell": {"a": 4.431, "b": 9.731, "c": 12.124}, "sites": [["Be", "8c", 0.222, 0.2354, 0.068], ["Be", "8c", 0.2397, 0.0004, 0.1893], ["H", "8c", 0.0369, 0.1876, 0.7247], ["B", "8c", 0.2262, 0.1046, 0.3938], ["O", "8c", 0.0829, 0.5985, 0.1021], ["O", "8c", 0.118, 0.6865, 0.4662], ["O", "8c", 0.1188, 0.5357, 0.3127], ["O", "8c", 0.2042, 0.1638, 0.6757]]}}, "notes_on_the_results": {"notes": ["Relaxed Be₂(BO₃)(OH): space group Pbca, 64 atoms in the primitive cell, 8.15 Å³ per atom, 2.39 g/cm³", "Neighbours: Be1 and Be2 have 4 O at 1.61 to 1.66 Å [BeO₄ tetrahedron, angles 104 to 116°]. H has 1 O at 0.97 Å, and faces 1 O at 1.95 Å (O–H···O 159°). B has 3 O at 1.37 Å. O1, O2 and O3 have 1 B at 1.37 Å and 2 Be at 1.61 to 1.66 Å. O4 has 1 H at 0.97 Å and 2 Be at 1.62 and 1.63 Å (Be–O–Be 133°). The shortest Be–Be distance is 2.66 Å.", "Formation energy: −2.556 eV per atom, from hcp Be (space group P6_3/mmc), H₂ molecules, α-rhombohedral B (space group R-3m) and O₂ molecules.", "Magnetism: no moments.", "r²SCAN had relaxed the crystal to 8.19 Å³ per atom.", "Band gap (r²SCANh): 7.47 eV, direct, at Γ. On this structure r²SCAN's gap is 6.56 eV, and direct."]}, "run_times": {"this_calculation": ["The learned potential PET-MAD, first guess at the structure, which DFT may not use (64 atoms): 17 s on 4 vCPUs (AMD EPYC).", "r²SCAN single point, 3 runs (64 atoms): from 12 s (84 k-points) to 46 s (20 k-points, spin-polarised) on 16 vCPUs, summing to 82 s.", "r²SCAN single point (64 atoms, 6 k-points): 7 s on 4 vCPUs (AMD EPYC).", "r²SCAN relaxation (64 atoms, 20 k-points, 6 steps): 9 s on 16 vCPUs (AMD EPYC).", "r²SCANh relaxation (64 atoms, 6 k-points, 5 steps): 74 s on 16 vCPUs (AMD EPYC).", "r²SCAN single point with band energies, 2 runs (64 atoms, 20 k-points): 7 s (bands at 4 k-points) and 16 s (bands at 54 k-points) on 16 vCPUs (AMD EPYC).", "r²SCANh single point (64 atoms, 12 k-points): 23 s on 16 vCPUs (Intel Xeon).", "Together these used 58 vCPU-minutes."]}}